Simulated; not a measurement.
{"material": "amorphous Al₀.₈Si₀.₂O₀.₉₇N₀.₄₂ on GaN", "family": "amorphous insulators on GaN and silicon carbide", "design": {"channel": "GaN", "host": "Al", "guest": "Si", "share": 0.2, "nitrogen": 0.3}, "what": "one periodic stack of amorphous Al₀.₈Si₀.₂O₀.₉₇N₀.₄₂ and GaN(0001), with two interfaces", "formula": "Al46Ga120H18N146O61Si11", "method": "Quenched from the melt with the learned potential PET-MAD, and partly relaxed in r²SCAN with the channel's inner planes held. The barriers use this stack's line-up, HSE06 edges for the channel, and dielectric-dependent PBE0 edges for the vibrating glass. The channel is two mirrored halves, whose backs are capped with hydrogen and face each other across a gap.", "check_against_measurements": {"summary": "Barriers for holes were compared with 18 photoemission values from three groups, mostly of simple oxides on GaN. A change of insulator within one group's values was 0.63 eV off, against 1.03 eV for predicting no change, but among the metal oxides alone it was hardly better than predicting no change. Barriers for electrons failed the same check (1.6 eV off, no better than no change), and oxynitrides, the interface's own dipole and the other properties are unchecked.", "properties": {"barrier for holes": {"bar": "missed, with an error in a change of 0.63 eV, where 0.5 was allowed and predicting no change gives 1.03", "least_change_taken_as_resolved": "0.65 eV"}}, "failed": {"barrier for electrons": "an error in a change of 1.63 eV, against a bar of 0.50 and 1.60 for predicting no change"}}, "known_limit": "Against 12 measured cases on GaN and SiC, ten of this method's conduction edges were within about 0.8 eV, as often high as low. MgO's was about 3 eV too low, and that of an oxide of Al and Ti 1.5 eV too high. So a change in the barrier for electrons between insulators was no better than predicting none.", "caveats": ["By our own rule, a cell is partly crystallised if its cations' strongest Bragg peak is over half a perfect crystal's. Glassy ones have 0.15 to 0.4 of it, and some lie between.", "The hybrid's gaps of these glasses can miss those of real films by about 2 eV either way. Silica's is 9.9 eV against a measured 8.9 (Afanas'ev and Stesmans, 2000), and MgO's barriers on GaN are 2.3 eV for holes and 0.1 for electrons, against a measured 1.2 and 2.8 (Supardan and colleagues, 2019)."], "against_photoemission": "This very pair wasn't compared. In the check's Al₂O₃ on GaN, the insulator's conduction edge over the channel's valence edge is 0.13 eV above the median of 3 series of measurements (whose values span 0.8 eV), and the barrier for holes is within 0.1 eV of the median of 2 series of measurements (whose values span 0.8 eV). Nitrogen moves the valence edge, and this design may miss by another amount.", "quench_ps": 13.8, "partly_crystallised": false, "strongest_bragg_peak_of_the_cations": 0.215, "barriers_ev": {"electrons": 3.033, "holes": -0.286}, "r2scan_gap_at_one_k_point_ev": 0.125, "largest_force_left_ev_angstrom": 0.04, "structure_from_learned_potential": {"lattice_angstrom": [[9.567, 5.524, 0.0], [-9.567, 5.524, 0.0], [0.0, 0.0, 47.644]], "sites_fractional": [["Ga", 0.0088, 0.5186, 0.5894], ["Ga", 0.1805, 0.8473, 0.5922], ["Ga", 0.0033, 0.003, 0.5889], ["Ga", 0.1708, 0.3401, 0.5899], ["Ga", 0.3481, 0.6706, 0.5879], ["Ga", 0.3468, 0.1699, 0.5909], ["Ga", 0.504, 0.4979, 0.587], ["Ga", 0.6721, 0.8398, 0.5848], ["Ga", 0.5026, 0.9982, 0.5888], ["Ga", 0.6751, 0.3398, 0.5894], ["Ga", 0.8415, 0.6702, 0.5822], ["Ga", 0.836, 0.1721, 0.5871], ["N", 0.1803, 0.6775, 0.5773], ["N", 0.3399, 0.0042, 0.575], ["N", 0.1745, 0.1724, 0.5781], ["N", 0.3372, 0.4973, 0.5745], ["N", 0.5067, 0.8368, 0.5727], ["N", 0.5076, 0.3362, 0.5747], ["N", 0.6714, 0.6685, 0.5764], ["N", 0.8401, 0.0075, 0.5737], ["N", 0.6686, 0.1699, 0.576], ["N", 0.8403, 0.5039, 0.5737], ["N", 0.0086, 0.8376, 0.5756], ["N", 0.005, 0.3443, 0.5778], ["Ga", 0.169, 0.6693, 0.5352], ["Ga", 0.334, 0.0004, 0.5346], ["Ga", 0.1689, 0.1681, 0.5354], ["Ga", 0.3332, 0.4994, 0.5338], ["Ga", 0.4998, 0.834, 0.533], ["Ga", 0.5003, 0.3324, 0.5342], ["Ga", 0.6659, 0.6664, 0.5333], ["Ga", 0.8348, 0.0015, 0.5333], ["Ga", 0.6658, 0.1664, 0.5345], ["Ga", 0.8336, 0.4984, 0.533], ["Ga", 0.0036, 0.8358, 0.5339], ["Ga", 0.0012, 0.3352, 0.5347], ["N", 0.0, 0.5, 0.521], ["N", 0.1667, 0.8333, 0.521], ["N", 0.0, 0.0, 0.521], ["N", 0.1667, 0.3333, 0.521], ["N", 0.3333, 0.6667, 0.521], ["N", 0.3333, 0.1667, 0.521], ["N", 0.5, 0.5, 0.521], ["N", 0.6667, 0.8333, 0.521], ["N", 0.5, 0.0, 0.521], ["N", 0.6667, 0.3333, 0.521], ["N", 0.8333, 0.6667, 0.521], ["N", 0.8333, 0.1667, 0.521], ["Ga", 0.0, 0.5, 0.4799], ["Ga", 0.1667, 0.8333, 0.4799], ["Ga", 0.0, 0.0, 0.4799], ["Ga", 0.1667, 0.3333, 0.4799], ["Ga", 0.3333, 0.6667, 0.4799], ["Ga", 0.3333, 0.1667, 0.4799], ["Ga", 0.5, 0.5, 0.4799], ["Ga", 0.6667, 0.8333, 0.4799], ["Ga", 0.5, 0.0, 0.4799], ["Ga", 0.6667, 0.3333, 0.4799], ["Ga", 0.8333, 0.6667, 0.4799], ["Ga", 0.8333, 0.1667, 0.4799], ["N", 0.1667, 0.6667, 0.4664], ["N", 0.3333, 1.0, 0.4664], ["N", 0.1667, 0.1667, 0.4664], ["N", 0.3333, 0.5, 0.4664], ["N", 0.5, 0.8333, 0.4664], ["N", 0.5, 0.3333, 0.4664], ["N", 0.6667, 0.6667, 0.4664], ["N", 0.8333, 1.0, 0.4664], ["N", 0.6667, 0.1667, 0.4664], ["N", 0.8333, 0.5, 0.4664], ["N", 0.0, 0.8333, 0.4664], ["N", 1.0, 0.3333, 0.4664], ["Ga", 0.1667, 0.6667, 0.4254], ["Ga", 0.3333, 1.0, 0.4254], ["Ga", 0.1667, 0.1667, 0.4254], ["Ga", 0.3333, 0.5, 0.4254], ["Ga", 0.5, 0.8333, 0.4254], ["Ga", 0.5, 0.3333, 0.4254], ["Ga", 0.6667, 0.6667, 0.4254], ["Ga", 0.8333, 1.0, 0.4254], ["Ga", 0.6667, 0.1667, 0.4254], ["Ga", 0.8333, 0.5, 0.4254], ["Ga", 0.0, 0.8333, 0.4254], ["Ga", 1.0, 0.3333, 0.4254], ["N", 0.0, 0.5, 0.4119], ["N", 0.1667, 0.8333, 0.4119], ["N", 0.0, 0.0, 0.4119], ["N", 0.1667, 0.3333, 0.4119], ["N", 0.3333, 0.6667, 0.4119], ["N", 0.3333, 0.1667, 0.4119], ["N", 0.5, 0.5, 0.4119], ["N", 0.6667, 0.8333, 0.4119], ["N", 0.5, 0.0, 0.4119], ["N", 0.6667, 0.3333, 0.4119], ["N", 0.8333, 0.6667, 0.4119], ["N", 0.8333, 0.1667, 0.4119], ["Ga", 0.0, 0.5, 0.3708], ["Ga", 0.1667, 0.8333, 0.3708], ["Ga", 0.0, 0.0, 0.3708], ["Ga", 0.1667, 0.3333, 0.3708], ["Ga", 0.3333, 0.6667, 0.3708], ["Ga", 0.3333, 0.1667, 0.3708], ["Ga", 0.5, 0.5, 0.3708], ["Ga", 0.6667, 0.8333, 0.3708], ["Ga", 0.5, 0.0, 0.3708], ["Ga", 0.6667, 0.3333, 0.3708], ["Ga", 0.8333, 0.6667, 0.3708], ["Ga", 0.8333, 0.1667, 0.3708], ["N", 0.1667, 0.6667, 0.3574], ["N", 0.3333, 1.0, 0.3574], ["N", 0.1667, 0.1667, 0.3574], ["N", 0.3333, 0.5, 0.3574], ["N", 0.5, 0.8333, 0.3574], ["N", 0.5, 0.3333, 0.3574], ["N", 0.6667, 0.6667, 0.3574], ["N", 0.8333, 1.0, 0.3574], ["N", 0.6667, 0.1667, 0.3574], ["N", 0.8333, 0.5, 0.3574], ["N", 0.0, 0.8333, 0.3574], ["N", 1.0, 0.3333, 0.3574], ["H", 0.3333, 1.0, 0.336], ["H", 0.1667, 0.1667, 0.336], ["H", 0.3333, 0.5, 0.336], ["H", 0.5, 0.8333, 0.336], ["H", 0.6667, 0.6667, 0.336], ["H", 0.6667, 0.1667, 0.336], ["H", 0.8333, 0.5, 0.336], ["H", 0.0, 0.8333, 0.336], ["H", 1.0, 0.3333, 0.336], ["Ga", 0.9972, 0.4947, 0.0004], ["Ga", 0.1708, 0.8308, 0.9982], ["Ga", 0.0061, 0.9931, 0.9987], ["Ga", 0.1709, 0.3366, 0.0007], ["Ga", 0.3334, 0.663, 0.0011], ["Ga", 0.3292, 0.1685, 0.9967], ["Ga", 0.4998, 0.4998, 0.9999], ["Ga", 0.6694, 0.8307, 0.0007], ["Ga", 0.4949, 0.9928, 0.0037], ["Ga", 0.6616, 0.3245, 0.0024], ["Ga", 0.83, 0.6644, 0.998], ["Ga", 0.8383, 0.1617, 0.0014], ["N", 0.1654, 0.6623, 0.0128], ["N", 0.3308, 0.002, 0.0128], ["N", 0.1648, 0.1663, 0.0131], ["N", 0.3356, 0.4999, 0.0143], ["N", 0.5005, 0.8283, 0.0142], ["N", 0.4969, 0.3309, 0.0124], ["N", 0.6664, 0.6633, 0.0138], ["N", 0.8381, 0.9945, 0.0139], ["N", 0.6656, 0.1594, 0.0142], ["N", 0.8298, 0.4962, 0.0129], ["N", 0.0021, 0.825, 0.0125], ["N", 0.0016, 0.3322, 0.0141], ["Ga", 0.1663, 0.6665, 0.0543], ["Ga", 0.3317, 0.0008, 0.0542], ["Ga", 0.1661, 0.1662, 0.054], ["Ga", 0.3338, 0.4999, 0.055], ["Ga", 0.5006, 0.8321, 0.0552], ["Ga", 0.4985, 0.3328, 0.0541], ["Ga", 0.6671, 0.6661, 0.0545], ["Ga", 0.8345, 0.999, 0.0545], ["Ga", 0.6672, 0.166, 0.0552], ["Ga", 0.8334, 0.5007, 0.0543], ["Ga", 0.0001, 0.8321, 0.0538], ["Ga", 0.0006, 0.3334, 0.0548], ["N", 0.0, 0.5, 0.0679], ["N", 0.1667, 0.8333, 0.0679], ["N", 0.0, 0.0, 0.0679], ["N", 0.1667, 0.3333, 0.0679], ["N", 0.3333, 0.6667, 0.0679], ["N", 0.3333, 0.1667, 0.0679], ["N", 0.5, 0.5, 0.0679], ["N", 0.6667, 0.8333, 0.0679], ["N", 0.5, 0.0, 0.0679], ["N", 0.6667, 0.3333, 0.0679], ["N", 0.8333, 0.6667, 0.0679], ["N", 0.8333, 0.1667, 0.0679], ["Ga", 0.0, 0.5, 0.109], ["Ga", 0.1667, 0.8333, 0.109], ["Ga", 0.0, 0.0, 0.109], ["Ga", 0.1667, 0.3333, 0.109], ["Ga", 0.3333, 0.6667, 0.109], ["Ga", 0.3333, 0.1667, 0.109], ["Ga", 0.5, 0.5, 0.109], ["Ga", 0.6667, 0.8333, 0.109], ["Ga", 0.5, 0.0, 0.109], ["Ga", 0.6667, 0.3333, 0.109], ["Ga", 0.8333, 0.6667, 0.109], ["Ga", 0.8333, 0.1667, 0.109], ["N", 0.1667, 0.6667, 0.1225], ["N", 0.3333, 1.0, 0.1225], ["N", 0.1667, 0.1667, 0.1225], ["N", 0.3333, 0.5, 0.1225], ["N", 0.5, 0.8333, 0.1225], ["N", 0.5, 0.3333, 0.1225], ["N", 0.6667, 0.6667, 0.1225], ["N", 0.8333, 1.0, 0.1225], ["N", 0.6667, 0.1667, 0.1225], ["N", 0.8333, 0.5, 0.1225], ["N", 0.0, 0.8333, 0.1225], ["N", 1.0, 0.3333, 0.1225], ["Ga", 0.1667, 0.6667, 0.1635], ["Ga", 0.3333, 1.0, 0.1635], ["Ga", 0.1667, 0.1667, 0.1635], ["Ga", 0.3333, 0.5, 0.1635], ["Ga", 0.5, 0.8333, 0.1635], ["Ga", 0.5, 0.3333, 0.1635], ["Ga", 0.6667, 0.6667, 0.1635], ["Ga", 0.8333, 1.0, 0.1635], ["Ga", 0.6667, 0.1667, 0.1635], ["Ga", 0.8333, 0.5, 0.1635], ["Ga", 0.0, 0.8333, 0.1635], ["Ga", 1.0, 0.3333, 0.1635], ["N", 0.0, 0.5, 0.177], ["N", 0.1667, 0.8333, 0.177], ["N", 0.0, 0.0, 0.177], ["N", 0.1667, 0.3333, 0.177], ["N", 0.3333, 0.6667, 0.177], ["N", 0.3333, 0.1667, 0.177], ["N", 0.5, 0.5, 0.177], ["N", 0.6667, 0.8333, 0.177], ["N", 0.5, 0.0, 0.177], ["N", 0.6667, 0.3333, 0.177], ["N", 0.8333, 0.6667, 0.177], ["N", 0.8333, 0.1667, 0.177], ["Ga", 0.0, 0.5, 0.218], ["Ga", 0.1667, 0.8333, 0.218], ["Ga", 0.0, 0.0, 0.218], ["Ga", 0.1667, 0.3333, 0.218], ["Ga", 0.3333, 0.6667, 0.218], ["Ga", 0.3333, 0.1667, 0.218], ["Ga", 0.5, 0.5, 0.218], ["Ga", 0.6667, 0.8333, 0.218], ["Ga", 0.5, 0.0, 0.218], ["Ga", 0.6667, 0.3333, 0.218], ["Ga", 0.8333, 0.6667, 0.218], ["Ga", 0.8333, 0.1667, 0.218], ["N", 0.1667, 0.6667, 0.2315], ["N", 0.3333, 1.0, 0.2315], ["N", 0.1667, 0.1667, 0.2315], ["N", 0.3333, 0.5, 0.2315], ["N", 0.5, 0.8333, 0.2315], ["N", 0.5, 0.3333, 0.2315], ["N", 0.6667, 0.6667, 0.2315], ["N", 0.8333, 1.0, 0.2315], ["N", 0.6667, 0.1667, 0.2315], ["N", 0.8333, 0.5, 0.2315], ["N", 0.0, 0.8333, 0.2315], ["N", 1.0, 0.3333, 0.2315], ["H", 0.3333, 1.0, 0.2529], ["H", 0.1667, 0.1667, 0.2529], ["H", 0.3333, 0.5, 0.2529], ["H", 0.5, 0.8333, 0.2529], ["H", 0.6667, 0.6667, 0.2529], ["H", 0.6667, 0.1667, 0.2529], ["H", 0.8333, 0.5, 0.2529], ["H", 0.0, 0.8333, 0.2529], ["H", 1.0, 0.3333, 0.2529], ["Al", 0.0147, 0.6516, 0.8522], ["N", 0.0848, 0.9852, 0.8042], ["O", 0.9782, 0.712, 0.9114], ["O", 0.3845, 0.6745, 0.7196], ["Si", 0.9847, 0.4331, 0.8118], ["Al", 0.0961, 0.7219, 0.652], ["O", 0.4958, 0.9781, 0.9635], ["N", 0.9325, 0.9947, 0.8608], ["Al", 0.6246, 0.6907, 0.7942], ["O", 0.3683, 0.8257, 0.915], ["Al", 0.6078, 0.9574, 0.7493], ["O", 0.8597, 0.1533, 0.8832], ["Al", 0.6404, 0.6644, 0.9424], ["O", 0.4363, 0.4, 0.8635], ["O", 0.2473, 0.8521, 0.7186], ["O", 0.1525, 0.4799, 0.8182], ["Si", 0.691, 0.0932, 0.8881], ["O", 0.75, 0.352, 0.7253], ["O", 0.1932, 0.0641, 0.6677], ["N", 0.0091, 0.9747, 0.9588], ["Al", 0.0492, 0.9314, 0.6511], ["Al", 0.0105, 0.3249, 0.9457], ["Al", 0.7557, 0.8593, 0.878], ["Al", 0.1584, 0.1337, 0.9399], ["Si", 0.8799, 0.1093, 0.7415], ["O", 0.4659, 0.8462, 0.7703], ["O", 0.4768, 0.4475, 0.6293], ["N", 0.8354, 0.155, 0.9617], ["O", 0.3078, 0.1929, 0.9596], ["O", 0.9898, 0.0808, 0.7592], ["O", 0.5004, 0.6739, 0.9184], ["O", 0.6685, 0.3011, 0.9627], ["N", 0.9474, 0.5582, 0.8194], ["N", 0.7498, 0.95, 0.7265], ["O", 0.5457, 0.326, 0.6759], ["Al", 0.0902, 0.4421, 0.7479], ["O", 0.8342, 0.6007, 0.8626], ["O", 0.9607, 0.464, 0.9613], ["Al", 0.9822, 0.0752, 0.897], ["O", 0.3451, 0.6844, 0.9609], ["Al", 0.6573, 0.972, 0.6942], ["O", 0.3396, 0.6352, 0.8677], ["N", 0.4191, 0.6621, 0.6236], ["N", 0.8846, 0.7334, 0.7283], ["N", 0.795, 0.8415, 0.783], ["O", 0.8238, 0.0349, 0.6703], ["Al", 0.6676, 0.2136, 0.836], ["N", 0.9565, 0.3795, 0.6665], ["N", 0.7523, 0.1197, 0.7643], ["Si", 0.5341, 0.3264, 0.6427], ["Si", 0.3908, 0.9912, 0.7095], ["Al", 0.502, 0.5461, 0.889], ["O", 0.3302, 0.0125, 0.8003], ["O", 0.5213, 0.9635, 0.7182], ["N", 0.8048, 0.6416, 0.9576], ["O", 0.9181, 0.0923, 0.8106], ["O", 0.9577, 0.4048, 0.7764], ["Al", 0.2614, 0.2559, 0.8736], ["O", 0.097, 0.8273, 0.8431], ["O", 0.6846, 0.1561, 0.684], ["Si", 0.3715, 0.5072, 0.6392], ["N", 0.6023, 0.0527, 0.816], ["Al", 0.8209, 0.2963, 0.7521], ["N", 0.0628, 0.5711, 0.7258], ["N", 0.4383, 0.6247, 0.8049], ["O", 0.2922, 0.7823, 0.8183], ["Si", 0.5127, 0.8216, 0.6398], ["O", 0.8302, 0.1457, 0.6265], ["Al", 0.1846, 0.4737, 0.8842], ["Al", 0.6628, 0.1386, 0.9531], ["Al", 0.2707, 0.1323, 0.8091], ["O", 0.6478, 0.0925, 0.9194], ["O", 0.6218, 0.6944, 0.869], ["Al", 0.7658, 0.79, 0.7443], ["O", 0.3433, 0.5095, 0.6725], ["N", 0.9579, 0.9798, 0.6268], ["O", 0.1018, 0.761, 0.7738], ["Al", 0.7739, 0.1151, 0.8025], ["Al", 0.6046, 0.2538, 0.7018], ["N", 0.6932, 0.3816, 0.6278], ["Al", 0.4107, 0.6575, 0.7588], ["Al", 0.8532, 0.4611, 0.6488], ["N", 0.1942, 0.6579, 0.6701], ["O", 0.6305, 0.3495, 0.8295], ["O", 0.9894, 0.584, 0.6259], ["O", 0.2356, 0.1273, 0.8477], ["Al", 0.4361, 0.9306, 0.8019], ["O", 0.3913, 0.0015, 0.6748], ["N", 0.3553, 0.3175, 0.8035], ["O", 0.1738, 0.1267, 0.9017], ["Si", 0.3565, 0.8339, 0.9484], ["Al", 0.3432, 0.5262, 0.942], ["Al", 0.4939, 0.6589, 0.6929], ["O", 0.1828, 0.391, 0.9624], ["N", 0.8665, 0.2752, 0.8274], ["Al", 0.3166, 0.6434, 0.8284], ["Al", 0.235, 0.6896, 0.7078], ["Al", 0.9355, 0.8101, 0.9368], ["O", 0.4819, 0.9361, 0.6252], ["O", 0.6969, 0.8342, 0.9617], ["Al", 0.033, 0.7184, 0.7414], ["N", 0.1826, 0.8885, 0.6313], ["O", 0.6362, 0.1773, 0.8708], ["Al", 0.5004, 0.4082, 0.8275], ["Al", 0.3027, 0.4416, 0.7937], ["O", 0.3152, 0.4422, 0.9056], ["O", 0.6784, 0.8701, 0.6246], ["O", 0.0922, 0.4585, 0.9175], ["O", 0.6233, 0.922, 0.8802], ["Al", 0.774, 0.5254, 0.8279], ["N", 0.4057, 0.1732, 0.6285], ["Si", 0.9479, 0.9872, 0.7894], ["N", 0.2544, 0.4838, 0.7609], ["O", 0.217, 0.8316, 0.96], ["Al", 0.8147, 0.6645, 0.6937], ["O", 0.2022, 0.4051, 0.6298], ["O", 0.8341, 0.5154, 0.6825], ["N", 0.5419, 0.8205, 0.6732], ["O", 0.4529, 0.1468, 0.7212], ["O", 0.6465, 0.6467, 0.692], ["N", 0.9514, 0.2786, 0.7277], ["O", 0.6534, 0.5705, 0.8144], ["Al", 0.796, 0.5803, 0.898], ["Al", 0.0169, 0.5642, 0.9103], ["O", 0.8298, 0.4543, 0.9142], ["Al", 0.9484, 0.1769, 0.848], ["O", 0.5816, 0.6722, 0.7554], ["Al", 0.8319, 0.1998, 0.6637], ["Al", 0.8037, 0.4681, 0.9508], ["Al", 0.4627, 0.7725, 0.893], ["Si", 0.3073, 0.0373, 0.6512], ["Si", 0.8272, 0.9983, 0.6372], ["Al", 0.9189, 0.4355, 0.7039], ["Al", 0.8502, 0.9962, 0.9475], ["Al", 0.0681, 0.9716, 0.8438], ["O", 0.0793, 0.5742, 0.8755], ["O", 0.6386, 0.5517, 0.9119], ["O", 0.9609, 0.7638, 0.6661], ["N", 0.8457, 0.8943, 0.9138], ["O", 0.1241, 0.3043, 0.8654], ["O", 0.0225, 0.1811, 0.9287], ["Al", 0.1597, 0.8476, 0.8049], ["O", 0.4883, 0.5339, 0.9616], ["Al", 0.1491, 0.483, 0.6613]]}, "structure_after_r2scan": {"lattice_angstrom": [[9.567, 5.524, 0.0], [-9.567, 5.524, 0.0], [0.0, 0.0, 47.644]], "sites_fractional": [["Ga", 0.0046, 0.517, 0.5899], ["Ga", 0.1763, 0.846, 0.5927], ["Ga", 0.9991, 0.0012, 0.5894], ["Ga", 0.1675, 0.3393, 0.5902], ["Ga", 0.3445, 0.6691, 0.5882], ["Ga", 0.3425, 0.1682, 0.591], ["Ga", 0.5002, 0.4964, 0.5877], ["Ga", 0.6685, 0.8378, 0.5855], ["Ga", 0.4991, 0.9965, 0.5891], ["Ga", 0.6706, 0.3383, 0.5897], ["Ga", 0.839, 0.6677, 0.5839], ["Ga", 0.8327, 0.1705, 0.5874], ["N", 0.1764, 0.6759, 0.5774], ["N", 0.3368, 0.0027, 0.5752], ["N", 0.1705, 0.171, 0.578], ["N", 0.3345, 0.4964, 0.5744], ["N", 0.504, 0.8353, 0.5728], ["N", 0.5036, 0.3349, 0.5747], ["N", 0.6689, 0.6669, 0.5766], ["N", 0.8364, 0.0058, 0.5738], ["N", 0.6654, 0.1684, 0.5761], ["N", 0.8367, 0.5019, 0.5737], ["N", 0.0048, 0.8361, 0.5757], ["N", 0.0017, 0.3429, 0.5777], ["Ga", 0.1685, 0.6691, 0.5355], ["Ga", 0.3336, 0.0001, 0.5348], ["Ga", 0.1683, 0.1679, 0.5357], ["Ga", 0.333, 0.4993, 0.534], ["Ga", 0.4997, 0.834, 0.5333], ["Ga", 0.4999, 0.3324, 0.5344], ["Ga", 0.6659, 0.6662, 0.5338], ["Ga", 0.8344, 0.0013, 0.5336], ["Ga", 0.6653, 0.1662, 0.5348], ["Ga", 0.8334, 0.4986, 0.5334], ["Ga", 0.0027, 0.8351, 0.5344], ["Ga", 0.0008, 0.3352, 0.5351], ["N", 0.0, 0.5, 0.521], ["N", 0.1667, 0.8333, 0.521], ["N", 0.0, 0.0, 0.521], ["N", 0.1667, 0.3333, 0.521], ["N", 0.3333, 0.6667, 0.521], ["N", 0.3333, 0.1667, 0.521], ["N", 0.5, 0.5, 0.521], ["N", 0.6667, 0.8333, 0.521], ["N", 0.5, 0.0, 0.521], ["N", 0.6667, 0.3333, 0.521], ["N", 0.8333, 0.6667, 0.521], ["N", 0.8333, 0.1667, 0.521], ["Ga", 0.0, 0.5, 0.4799], ["Ga", 0.1667, 0.8333, 0.4799], ["Ga", 0.0, 0.0, 0.4799], ["Ga", 0.1667, 0.3333, 0.4799], ["Ga", 0.3333, 0.6667, 0.4799], ["Ga", 0.3333, 0.1667, 0.4799], ["Ga", 0.5, 0.5, 0.4799], ["Ga", 0.6667, 0.8333, 0.4799], ["Ga", 0.5, 0.0, 0.4799], ["Ga", 0.6667, 0.3333, 0.4799], ["Ga", 0.8333, 0.6667, 0.4799], ["Ga", 0.8333, 0.1667, 0.4799], ["N", 0.1667, 0.6667, 0.4664], ["N", 0.3333, 1.0, 0.4664], ["N", 0.1667, 0.1667, 0.4664], ["N", 0.3333, 0.5, 0.4664], ["N", 0.5, 0.8333, 0.4664], ["N", 0.5, 0.3333, 0.4664], ["N", 0.6667, 0.6667, 0.4664], ["N", 0.8333, 1.0, 0.4664], ["N", 0.6667, 0.1667, 0.4664], ["N", 0.8333, 0.5, 0.4664], ["N", 0.0, 0.8333, 0.4664], ["N", 1.0, 0.3333, 0.4664], ["Ga", 0.1667, 0.6667, 0.4254], ["Ga", 0.3333, 1.0, 0.4254], ["Ga", 0.1667, 0.1667, 0.4254], ["Ga", 0.3333, 0.5, 0.4254], ["Ga", 0.5, 0.8333, 0.4254], ["Ga", 0.5, 0.3333, 0.4254], ["Ga", 0.6667, 0.6667, 0.4254], ["Ga", 0.8333, 1.0, 0.4254], ["Ga", 0.6667, 0.1667, 0.4254], ["Ga", 0.8333, 0.5, 0.4254], ["Ga", 0.0, 0.8333, 0.4254], ["Ga", 1.0, 0.3333, 0.4254], ["N", 0.0, 0.5, 0.4119], ["N", 0.1667, 0.8333, 0.4119], ["N", 0.0, 0.0, 0.4119], ["N", 0.1667, 0.3333, 0.4119], ["N", 0.3333, 0.6667, 0.4119], ["N", 0.3333, 0.1667, 0.4119], ["N", 0.5, 0.5, 0.4119], ["N", 0.6667, 0.8333, 0.4119], ["N", 0.5, 0.0, 0.4119], ["N", 0.6667, 0.3333, 0.4119], ["N", 0.8333, 0.6667, 0.4119], ["N", 0.8333, 0.1667, 0.4119], ["Ga", 0.0, 0.5, 0.3708], ["Ga", 0.1667, 0.8333, 0.3708], ["Ga", 0.0, 0.0, 0.3708], ["Ga", 0.1667, 0.3333, 0.3708], ["Ga", 0.3333, 0.6667, 0.3708], ["Ga", 0.3333, 0.1667, 0.3708], ["Ga", 0.5, 0.5, 0.3708], ["Ga", 0.6667, 0.8333, 0.3708], ["Ga", 0.5, 0.0, 0.3708], ["Ga", 0.6667, 0.3333, 0.3708], ["Ga", 0.8333, 0.6667, 0.3708], ["Ga", 0.8333, 0.1667, 0.3708], ["N", 0.1667, 0.6667, 0.3574], ["N", 0.3333, 1.0, 0.3574], ["N", 0.1667, 0.1667, 0.3574], ["N", 0.3333, 0.5, 0.3574], ["N", 0.5, 0.8333, 0.3574], ["N", 0.5, 0.3333, 0.3574], ["N", 0.6667, 0.6667, 0.3574], ["N", 0.8333, 1.0, 0.3574], ["N", 0.6667, 0.1667, 0.3574], ["N", 0.8333, 0.5, 0.3574], ["N", 0.0, 0.8333, 0.3574], ["N", 1.0, 0.3333, 0.3574], ["H", 0.3333, 1.0, 0.336], ["H", 0.1667, 0.1667, 0.336], ["H", 0.3333, 0.5, 0.336], ["H", 0.5, 0.8333, 0.336], ["H", 0.6667, 0.6667, 0.336], ["H", 0.6667, 0.1667, 0.336], ["H", 0.8333, 0.5, 0.336], ["H", 0.0, 0.8333, 0.336], ["H", 1.0, 0.3333, 0.336], ["Ga", 0.9949, 0.4953, 0.0003], ["Ga", 0.17, 0.8316, 0.9978], ["Ga", 0.0041, 0.9933, 0.9984], ["Ga", 0.1686, 0.3376, 0.0004], ["Ga", 0.3313, 0.6635, 0.001], ["Ga", 0.3265, 0.1694, 0.9965], ["Ga", 0.4977, 0.5009, 0.9998], ["Ga", 0.6674, 0.8315, 0.0006], ["Ga", 0.4928, 0.9929, 0.0033], ["Ga", 0.6599, 0.3256, 0.0026], ["Ga", 0.8277, 0.6652, 0.9977], ["Ga", 0.8361, 0.1621, 0.0015], ["N", 0.1636, 0.6629, 0.0129], ["N", 0.3295, 0.0029, 0.0127], ["N", 0.1624, 0.167, 0.0131], ["N", 0.3334, 0.5004, 0.0144], ["N", 0.4986, 0.829, 0.0142], ["N", 0.4949, 0.3317, 0.0125], ["N", 0.6647, 0.6643, 0.0139], ["N", 0.8365, 0.995, 0.014], ["N", 0.6632, 0.1598, 0.0144], ["N", 0.8282, 0.4973, 0.0131], ["N", 0.0012, 0.8256, 0.0124], ["N", 0.9998, 0.333, 0.0142], ["Ga", 0.1659, 0.6666, 0.0541], ["Ga", 0.3315, 0.001, 0.054], ["Ga", 0.1657, 0.1664, 0.0538], ["Ga", 0.3334, 0.5, 0.0548], ["Ga", 0.5004, 0.8323, 0.055], ["Ga", 0.498, 0.3328, 0.0539], ["Ga", 0.6669, 0.6663, 0.0543], ["Ga", 0.8345, 0.9991, 0.0544], ["Ga", 0.6667, 0.1658, 0.0551], ["Ga", 0.8332, 0.501, 0.0542], ["Ga", 0.0001, 0.8321, 0.0535], ["Ga", 0.0005, 0.3336, 0.0547], ["N", 0.0, 0.5, 0.0679], ["N", 0.1667, 0.8333, 0.0679], ["N", 0.0, 0.0, 0.0679], ["N", 0.1667, 0.3333, 0.0679], ["N", 0.3333, 0.6667, 0.0679], ["N", 0.3333, 0.1667, 0.0679], ["N", 0.5, 0.5, 0.0679], ["N", 0.6667, 0.8333, 0.0679], ["N", 0.5, 0.0, 0.0679], ["N", 0.6667, 0.3333, 0.0679], ["N", 0.8333, 0.6667, 0.0679], ["N", 0.8333, 0.1667, 0.0679], ["Ga", 0.0, 0.5, 0.109], ["Ga", 0.1667, 0.8333, 0.109], ["Ga", 0.0, 0.0, 0.109], ["Ga", 0.1667, 0.3333, 0.109], ["Ga", 0.3333, 0.6667, 0.109], ["Ga", 0.3333, 0.1667, 0.109], ["Ga", 0.5, 0.5, 0.109], ["Ga", 0.6667, 0.8333, 0.109], ["Ga", 0.5, 0.0, 0.109], ["Ga", 0.6667, 0.3333, 0.109], ["Ga", 0.8333, 0.6667, 0.109], ["Ga", 0.8333, 0.1667, 0.109], ["N", 0.1667, 0.6667, 0.1225], ["N", 0.3333, 1.0, 0.1225], ["N", 0.1667, 0.1667, 0.1225], ["N", 0.3333, 0.5, 0.1225], ["N", 0.5, 0.8333, 0.1225], ["N", 0.5, 0.3333, 0.1225], ["N", 0.6667, 0.6667, 0.1225], ["N", 0.8333, 1.0, 0.1225], ["N", 0.6667, 0.1667, 0.1225], ["N", 0.8333, 0.5, 0.1225], ["N", 0.0, 0.8333, 0.1225], ["N", 1.0, 0.3333, 0.1225], ["Ga", 0.1667, 0.6667, 0.1635], ["Ga", 0.3333, 1.0, 0.1635], ["Ga", 0.1667, 0.1667, 0.1635], ["Ga", 0.3333, 0.5, 0.1635], ["Ga", 0.5, 0.8333, 0.1635], ["Ga", 0.5, 0.3333, 0.1635], ["Ga", 0.6667, 0.6667, 0.1635], ["Ga", 0.8333, 1.0, 0.1635], ["Ga", 0.6667, 0.1667, 0.1635], ["Ga", 0.8333, 0.5, 0.1635], ["Ga", 0.0, 0.8333, 0.1635], ["Ga", 1.0, 0.3333, 0.1635], ["N", 0.0, 0.5, 0.177], ["N", 0.1667, 0.8333, 0.177], ["N", 0.0, 0.0, 0.177], ["N", 0.1667, 0.3333, 0.177], ["N", 0.3333, 0.6667, 0.177], ["N", 0.3333, 0.1667, 0.177], ["N", 0.5, 0.5, 0.177], ["N", 0.6667, 0.8333, 0.177], ["N", 0.5, 0.0, 0.177], ["N", 0.6667, 0.3333, 0.177], ["N", 0.8333, 0.6667, 0.177], ["N", 0.8333, 0.1667, 0.177], ["Ga", 0.0, 0.5, 0.218], ["Ga", 0.1667, 0.8333, 0.218], ["Ga", 0.0, 0.0, 0.218], ["Ga", 0.1667, 0.3333, 0.218], ["Ga", 0.3333, 0.6667, 0.218], ["Ga", 0.3333, 0.1667, 0.218], ["Ga", 0.5, 0.5, 0.218], ["Ga", 0.6667, 0.8333, 0.218], ["Ga", 0.5, 0.0, 0.218], ["Ga", 0.6667, 0.3333, 0.218], ["Ga", 0.8333, 0.6667, 0.218], ["Ga", 0.8333, 0.1667, 0.218], ["N", 0.1667, 0.6667, 0.2315], ["N", 0.3333, 1.0, 0.2315], ["N", 0.1667, 0.1667, 0.2315], ["N", 0.3333, 0.5, 0.2315], ["N", 0.5, 0.8333, 0.2315], ["N", 0.5, 0.3333, 0.2315], ["N", 0.6667, 0.6667, 0.2315], ["N", 0.8333, 1.0, 0.2315], ["N", 0.6667, 0.1667, 0.2315], ["N", 0.8333, 0.5, 0.2315], ["N", 0.0, 0.8333, 0.2315], ["N", 1.0, 0.3333, 0.2315], ["H", 0.3333, 1.0, 0.2529], ["H", 0.1667, 0.1667, 0.2529], ["H", 0.3333, 0.5, 0.2529], ["H", 0.5, 0.8333, 0.2529], ["H", 0.6667, 0.6667, 0.2529], ["H", 0.6667, 0.1667, 0.2529], ["H", 0.8333, 0.5, 0.2529], ["H", 0.0, 0.8333, 0.2529], ["H", 1.0, 0.3333, 0.2529], ["Al", 0.001, 0.6486, 0.8512], ["N", 0.0708, 0.9826, 0.8037], ["O", 0.9692, 0.7096, 0.9111], ["O", 0.3717, 0.6715, 0.7195], ["Si", 0.9693, 0.4281, 0.8114], ["Al", 0.0863, 0.7185, 0.6524], ["O", 0.4949, 0.9775, 0.9633], ["N", 0.9212, 0.9947, 0.8607], ["Al", 0.6086, 0.6875, 0.7941], ["O", 0.3687, 0.8228, 0.9145], ["Al", 0.5945, 0.9518, 0.7495], ["O", 0.8548, 0.1587, 0.8834], ["Al", 0.634, 0.6655, 0.9422], ["O", 0.4262, 0.3979, 0.8638], ["O", 0.235, 0.8495, 0.718], ["O", 0.1386, 0.4754, 0.8178], ["Si", 0.6861, 0.1004, 0.8881], ["O", 0.7352, 0.3487, 0.7256], ["O", 0.1838, 0.0595, 0.6683], ["N", 0.0053, 0.9741, 0.9586], ["Al", 0.0397, 0.9273, 0.6518], ["Al", 0.006, 0.3263, 0.9453], ["Al", 0.7471, 0.8636, 0.8781], ["Al", 0.1535, 0.1331, 0.9393], ["Si", 0.8663, 0.1071, 0.7413], ["O", 0.4504, 0.8437, 0.7701], ["O", 0.4688, 0.4454, 0.6293], ["N", 0.8313, 0.1554, 0.962], ["O", 0.3007, 0.1945, 0.9599], ["O", 0.9757, 0.0791, 0.7591], ["O", 0.4939, 0.6729, 0.9198], ["O", 0.665, 0.3023, 0.9633], ["N", 0.931, 0.5525, 0.8189], ["N", 0.7373, 0.9472, 0.7264], ["O", 0.5341, 0.3231, 0.6758], ["Al", 0.0759, 0.4398, 0.7478], ["O", 0.8199, 0.5993, 0.8621], ["O", 0.9546, 0.463, 0.9616], ["Al", 0.9761, 0.0796, 0.8963], ["O", 0.3416, 0.6849, 0.9613], ["Al", 0.6456, 0.9701, 0.6945], ["O", 0.3253, 0.6317, 0.8672], ["N", 0.4148, 0.661, 0.6237], ["N", 0.8692, 0.7288, 0.7286], ["N", 0.7786, 0.8408, 0.7834], ["O", 0.815, 0.0329, 0.6706], ["Al", 0.6532, 0.2102, 0.8357], ["N", 0.9472, 0.3773, 0.6665], ["N", 0.7386, 0.1158, 0.7643], ["Si", 0.5249, 0.3238, 0.6428], ["Si", 0.3791, 0.9879, 0.7093], ["Al", 0.49, 0.541, 0.8896], ["O", 0.3181, 0.0125, 0.7998], ["O", 0.5105, 0.9627, 0.7182], ["N", 0.7995, 0.641, 0.9576], ["O", 0.9067, 0.0921, 0.8104], ["O", 0.9424, 0.3999, 0.7762], ["Al", 0.2512, 0.2507, 0.8722], ["O", 0.0815, 0.8238, 0.8424], ["O", 0.6745, 0.1545, 0.6838], ["Si", 0.3641, 0.5061, 0.6395], ["N", 0.5885, 0.0473, 0.8166], ["Al", 0.8055, 0.292, 0.7521], ["N", 0.0494, 0.5687, 0.7257], ["N", 0.4225, 0.6239, 0.8042], ["O", 0.2773, 0.781, 0.8182], ["Si", 0.5063, 0.8202, 0.6402], ["O", 0.8245, 0.1443, 0.6266], ["Al", 0.1768, 0.4724, 0.8839], ["Al", 0.6599, 0.1407, 0.9531], ["Al", 0.2561, 0.1305, 0.8084], ["O", 0.6453, 0.1052, 0.9193], ["O", 0.5956, 0.7019, 0.8712], ["Al", 0.7537, 0.7882, 0.7449], ["O", 0.3325, 0.506, 0.6725], ["N", 0.9514, 0.9782, 0.6272], ["O", 0.09, 0.7597, 0.7733], ["Al", 0.7592, 0.1108, 0.8026], ["Al", 0.5923, 0.2514, 0.702], ["N", 0.6845, 0.3804, 0.6279], ["Al", 0.3956, 0.6539, 0.7593], ["Al", 0.8438, 0.4586, 0.6492], ["N", 0.1844, 0.6541, 0.67], ["O", 0.615, 0.3459, 0.829], ["O", 0.9783, 0.5819, 0.6257], ["O", 0.2234, 0.1211, 0.8472], ["Al", 0.4222, 0.9287, 0.8017], ["O", 0.3825, 0.9986, 0.6745], ["N", 0.337, 0.3163, 0.8042], ["O", 0.1671, 0.1286, 0.9013], ["Si", 0.3557, 0.8339, 0.9476], ["Al", 0.3403, 0.5297, 0.942], ["Al", 0.4834, 0.6564, 0.6935], ["O", 0.178, 0.3937, 0.9625], ["N", 0.8522, 0.2715, 0.8275], ["Al", 0.3021, 0.6425, 0.8281], ["Al", 0.2222, 0.686, 0.7078], ["Al", 0.9285, 0.8103, 0.936], ["O", 0.4774, 0.9356, 0.6253], ["O", 0.694, 0.8347, 0.962], ["Al", 0.0182, 0.7144, 0.7413], ["N", 0.1738, 0.8859, 0.6316], ["O", 0.6284, 0.1823, 0.8709], ["Al", 0.4855, 0.4051, 0.8271], ["Al", 0.2825, 0.4394, 0.7943], ["O", 0.3075, 0.4453, 0.9062], ["O", 0.6728, 0.869, 0.6249], ["O", 0.0829, 0.4579, 0.9171], ["O", 0.6202, 0.9303, 0.881], ["Al", 0.7588, 0.5215, 0.8275], ["N", 0.3955, 0.1712, 0.6288], ["Si", 0.9336, 0.9856, 0.7893], ["N", 0.2395, 0.4799, 0.7606], ["O", 0.2181, 0.8342, 0.9599], ["Al", 0.8014, 0.6591, 0.6941], ["O", 0.1959, 0.4037, 0.6294], ["O", 0.8219, 0.5106, 0.6827], ["N", 0.5329, 0.8181, 0.6735], ["O", 0.4386, 0.1435, 0.7206], ["O", 0.6327, 0.6391, 0.6909], ["N", 0.9358, 0.2766, 0.7275], ["O", 0.6381, 0.5693, 0.8149], ["Al", 0.7871, 0.577, 0.8976], ["Al", 0.0083, 0.5631, 0.9091], ["O", 0.8222, 0.453, 0.9141], ["Al", 0.9372, 0.1758, 0.8475], ["O", 0.5681, 0.6707, 0.7552], ["Al", 0.8228, 0.1974, 0.6641], ["Al", 0.7991, 0.4687, 0.9506], ["Al", 0.4641, 0.7683, 0.8913], ["Si", 0.2979, 0.0347, 0.6514], ["Si", 0.8208, 0.9973, 0.6376], ["Al", 0.9059, 0.43, 0.7043], ["Al", 0.8469, 0.9978, 0.9471], ["Al", 0.0538, 0.9681, 0.8432], ["O", 0.0661, 0.5717, 0.8745], ["O", 0.6321, 0.5532, 0.9114], ["O", 0.9511, 0.7596, 0.6664], ["N", 0.8392, 0.8948, 0.9137], ["O", 0.1151, 0.3015, 0.8655], ["O", 0.0154, 0.1795, 0.929], ["Al", 0.1472, 0.8478, 0.8042], ["O", 0.4842, 0.5346, 0.9621], ["Al", 0.1397, 0.4792, 0.6619]]}, "definitions": "The barrier for holes is the channel's valence edge less the insulator's, and that for electrons is the insulator's conduction edge less the channel's. By our own rule, the glass's valence edge passes over one filled level for every 20 anions, which in oxides usually puts it 0.2 to 0.7 eV under the highest, and with nitrogen can put it further. Its conduction edge passes over up to as many empty levels that are spread over fewer than ten atoms.", "run_times": ["r²SCAN and HSE06 on the channel's crystal (4 atoms): 11 s on 16 vCPUs (Intel Xeon).", "melt, quench and vibrations of the glass with PET-MAD, 6 runs (127 atoms): 1,505 to 2,962 s each on 4 vCPUs (AMD EPYC, Intel Xeon).", "r²SCAN relaxation of the glass in the DFT code, 6 runs (127 atoms): 155 to 329 s each on 16 vCPUs (Intel Xeon).", "levels of the glass in the DFT code, once with HSE06 and twice with dielectric-dependent PBE0, 6 runs (127 atoms): 204 to 456 s each on 16 vCPUs (Intel Xeon).", "melt and quench of the insulator on the channel with PET-MAD, 10 runs (312 atoms): 1,148 to 1,841 s each on 16 vCPUs (AMD EPYC).", "r²SCAN relaxation of the stack in the DFT code, 10 runs (402 atoms): 343 to 545 s each on 16 vCPUs (AMD EPYC, Intel Xeon)."]}